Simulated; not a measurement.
{"material": "amorphous Ge₁₉Sb₁₉Te₆₂", "family": "selector and phase-change alloys", "design": {"base": "Te", "second": "Ge", "second_percent": 19, "third": "Sb", "third_percent": 19, "fourth": null, "fourth_percent": 0}, "nominal_atomic_percent": {"Ge": 19.0, "Sb": 19.0, "Te": 62.0}, "method": "One cell of this glass, which learned potentials quenched from the melt and DFT then relaxed. One cell's values scatter about the glass's. The melts were cooled under a load, which was chosen to bring six trial glasses near their measured densities. So fast a quench leaves more disorder than a real glass has, and the composition may really crystallise or unmix. The cells were relaxed in r²SCAN+rVV10 at one k-point, without spin, first by VASP and then more tightly by our DFT code, which moved this cell's atoms by up to 0.09 Å. The density, the neighbours, the spectrum and HSE06's levels are our DFT code's, of the cells as it left them. The moduli, the formation energy and any dielectric constant are VASP's, of the cells as VASP had left them. A cell counts as relaxed if no force is over 0.15 eV/Å. A learned potential proposes how the ions follow a strain or a field, and directions in which it slides are pinned. That can leave one cell's modulus a fifth too high. The moduli are Voigt's averages, an upper bound. Neighbours are counted within 0.4 Å of the sum of their covalent radii but not across four-membered rings, and their means are over the atoms. The mean bond length averages each kind of bond's median. The formation energy is from the elements' crystals and molecules, whose runs had their own cutoff and k-meshes, with no correction. The electrons' responses are plain r²SCAN's. The spectrum is our DFT code's, of independent electrons on a 2×2×2 mesh, with the empty bands raised by HSE06's shift. Tauc's line is fitted where α is 100,000 to 400,000 per cm. The index is at 1550 nm, from that spectrum alone. The index leaves out the defects' absorption, below the Tauc gap or under 0.25 eV in r²SCAN. A nearly gapless cell's index can be a fifth from the others'. In plain r²SCAN this cell's gap is 0.26 eV at Γ, but 0.15 eV on the spectrum's mesh, so a gap at Γ overstates its band gap.", "check_against_measurements": {"summary": "Against measurements on chalcogenide films and glasses, this method's mean error, and its root-mean-square error in a change, were: density 3% low and 4% (32 cases, and 1 with no value); Young's modulus 14% low and 20% (32 cases); index 7% high and 11% (18 cases); dielectric constant κ 4% high and 24% (8 cases, and 2 with no value); Tauc gap 22% low and 29% (27 cases). Over amorphous materials of all sorts, they were 1% high and 2% for 50 bond lengths, and 1% high and 13% for 53 coordination numbers. Between like materials the Tauc gap did no better than predicting no change. There were too few cases to judge dielectric constant κ. No formation energy or thermal conductivity was compared. The check didn't have our DFT code's relaxation, spectra and levels, so the errors with those are untested.", "properties": {"density": {"bar": "met", "least_change_taken_as_resolved": "10%"}, "Young's modulus": {"bar": "missed, with an error in a change of 20%, against a bar of 13% and 44% for predicting no change", "least_change_taken_as_resolved": "22%"}, "refractive index": {"bar": "missed, with an error in a change of 11%, against a bar of 3.5% and 22% for predicting no change", "least_change_taken_as_resolved": "13%"}, "mean bond length": {"bar": "missed, with an error in a change of 2.7% among films, against a bar of 2% and 22% for predicting no change", "least_change_taken_as_resolved": "4%"}, "mean coordination number": {"bar": "missed, with an error in a change of 13% (15% among films), against a bar of 10% and 69% for predicting no change", "least_change_taken_as_resolved": "17%"}}, "failed": {"Tauc gap, between like materials": "an error in a change of 29%, against a bar of 9% and 24% for predicting no change"}}, "atoms_in_the_cell": {"Ge": 19, "Sb": 18, "Te": 61}, "density_g_per_cm3": 5.682, "youngs_modulus_gpa": null, "mean_coordination": 2.816, "mean_bond_length_angstrom": 2.786, "formation_energy_ev_per_atom": 0.028, "refractive_index": 4.979, "tauc_gap_ev": 0.564, "bulk_modulus_gpa": null, "shear_modulus_gpa": null, "hse06_gap_between_levels_at_gamma_ev": 0.401, "failures": ["It gave no response to a field. As VASP had left it, its gap in r²SCAN is under 0.25 eV, which is too narrow for a finite field."], "structure_from_the_learned_potential": {"cubic_cell_side_angstrom": 14.762, "positions_angstrom": {"Ge": [[6.341, 13.641, 3.836], [6.019, 8.975, 7.186], [11.701, 2.241, 12.513], [9.97, 12.586, 2.51], [7.151, 4.676, 2.285], [0.123, 3.747, 14.252], [9.191, 10.752, 4.127], [8.619, 1.595, 1.018], [6.102, 5.609, 8.87], [2.049, 5.254, 14.549], [0.935, 13.633, 12.413], [7.921, 11.733, 7.905], [9.583, 13.989, 10.425], [13.775, 7.668, 14.174], [7.385, 7.417, 13.433], [2.726, 0.234, 5.151], [12.813, 13.395, 14.725], [0.956, 10.455, 0.04], [12.832, 6.186, 7.151]], "Sb": [[4.89, 10.633, 13.606], [1.781, 5.388, 8.582], [8.909, 10.526, 11.914], [1.847, 11.027, 7.697], [7.183, 7.848, 3.805], [14.267, 8.388, 10.403], [8.1, 4.404, 13.238], [9.289, 3.497, 9.227], [2.279, 1.142, 13.386], [0.109, 3.001, 5.53], [3.986, 10.496, 4.298], [10.604, 4.338, 4.283], [14.193, 12.159, 3.923], [11.332, 13.36, 6.34], [3.845, 2.439, 9.101], [5.739, 8.175, 9.824], [14.051, 6.008, 2.882], [3.674, 12.896, 10.082]], "Te": [[4.213, 3.956, 13.958], [4.5, 4.394, 7.125], [1.067, 2.597, 8.415], [1.174, 14.188, 9.826], [9.465, 4.591, 1.067], [3.292, 9.857, 1.225], [2.298, 11.284, 12.094], [4.25, 14.199, 14.456], [6.637, 10.648, 2.95], [13.982, 9.007, 1.637], [11.817, 14.328, 3.377], [5.824, 2.449, 1.734], [4.57, 7.711, 5.372], [5.829, 6.747, 1.5], [7.641, 5.015, 4.869], [8.547, 1.423, 7.329], [11.365, 1.102, 10.114], [11.693, 3.665, 6.887], [10.485, 11.943, 9.095], [9.912, 8.319, 2.488], [6.506, 1.652, 4.418], [12.874, 5.302, 0.194], [2.636, 2.68, 4.244], [11.227, 11.434, 0.549], [0.73, 1.71, 0.948], [8.584, 9.201, 6.583], [13.187, 12.973, 12.222], [3.136, 4.758, 10.989], [0.253, 14.243, 5.766], [3.583, 13.476, 3.174], [13.195, 3.21, 3.103], [8.446, 7.664, 10.784], [7.292, 14.557, 9.207], [14.284, 2.752, 11.94], [4.333, 0.05, 7.171], [11.357, 7.289, 4.634], [9.339, 1.513, 3.989], [7.86, 9.915, 14.496], [6.449, 11.126, 10.669], [12.749, 9.161, 8.2], [9.301, 13.33, 12.869], [14.059, 11.579, 8.865], [4.774, 7.893, 12.81], [2.092, 5.758, 2.322], [11.925, 10.808, 5.35], [0.425, 5.886, 5.71], [7.766, 13.716, 1.423], [10.632, 4.712, 12.02], [8.592, 13.136, 5.621], [5.133, 11.419, 6.883], [0.486, 13.013, 1.024], [12.139, 8.593, 12.416], [1.385, 7.383, 13.109], [5.075, 14.711, 11.847], [8.506, 5.853, 7.749], [13.79, 5.662, 9.677], [1.045, 9.936, 5.174], [2.496, 8.578, 8.963], [7.951, 1.554, 13.086], [11.586, 1.053, 0.228], [6.671, 3.638, 10.522]]}}, "structure_relaxed_by_dft": {"cubic_cell_side_angstrom": 14.916, "positions_angstrom": {"Ge": [[6.202, 13.871, 3.796], [5.976, 8.962, 7.319], [12.124, 1.9, 12.541], [9.735, 12.894, 2.735], [7.402, 4.735, 2.218], [0.314, 3.887, 14.119], [8.999, 11.01, 4.421], [8.783, 1.538, 1.168], [6.587, 5.629, 8.848], [2.082, 5.625, 14.401], [0.97, 13.677, 12.43], [7.45, 12.159, 8.614], [9.732, 13.952, 10.819], [13.77, 7.751, 13.972], [7.14, 7.418, 14.003], [2.645, 0.188, 5.103], [13.053, 13.496, 0.11], [0.974, 10.671, 0.046], [13.17, 6.239, 7.332]], "Sb": [[4.992, 10.965, 14.058], [2.181, 5.526, 8.528], [9.04, 10.298, 12.222], [1.398, 11.498, 7.501], [7.217, 7.869, 3.993], [14.543, 8.646, 10.206], [8.653, 4.496, 13.29], [9.635, 3.322, 9.129], [2.219, 1.016, 13.376], [0.088, 3.083, 5.531], [3.915, 10.464, 4.353], [10.945, 4.511, 4.383], [13.92, 12.545, 3.997], [10.82, 13.512, 6.805], [4.308, 2.239, 8.936], [5.859, 8.032, 9.943], [14.303, 6.15, 2.673], [4.029, 13.041, 10.405]], "Te": [[4.371, 4.776, 13.468], [4.885, 4.393, 7.172], [1.513, 2.767, 8.468], [1.432, 14.24, 9.888], [9.761, 4.74, 1.113], [3.249, 10.025, 1.296], [2.554, 11.484, 12.306], [4.214, 14.449, 14.698], [6.53, 10.677, 3.045], [14.029, 9.071, 1.308], [11.319, 14.866, 3.664], [6.17, 2.472, 1.581], [4.534, 7.672, 5.491], [5.828, 6.652, 1.432], [7.846, 5.01, 4.769], [8.584, 1.296, 7.302], [11.718, 0.631, 10.253], [12.068, 3.732, 6.987], [10.178, 11.88, 9.263], [9.921, 8.592, 2.729], [5.77, 1.611, 4.228], [13.162, 5.318, 0.075], [2.592, 2.65, 4.245], [11.421, 11.707, 1.11], [0.983, 1.972, 0.797], [8.469, 8.948, 6.456], [13.489, 12.644, 12.605], [2.931, 4.085, 11.14], [0.156, 14.514, 5.828], [3.464, 13.377, 3.267], [13.456, 3.321, 3.108], [8.53, 7.787, 10.748], [7.437, 14.786, 9.623], [14.585, 2.59, 11.901], [4.44, 14.907, 7.019], [11.678, 7.512, 4.586], [9.307, 1.912, 4.355], [7.982, 9.865, 14.837], [6.519, 11.115, 11.091], [12.831, 9.206, 8.062], [9.65, 13.222, 13.225], [13.861, 11.71, 8.887], [4.749, 8.322, 13.069], [2.161, 5.809, 2.074], [11.586, 11.132, 5.57], [0.575, 5.925, 5.769], [7.64, 13.916, 1.392], [11.245, 4.374, 12.143], [8.154, 13.212, 5.908], [4.999, 11.356, 6.91], [0.46, 13.156, 1.376], [11.992, 8.467, 12.321], [1.323, 7.748, 13.024], [5.342, 14.89, 12.164], [9.031, 5.735, 7.819], [14.367, 5.798, 9.749], [0.591, 10.354, 4.94], [2.186, 9.075, 8.731], [8.151, 1.728, 13.431], [11.891, 0.988, 0.131], [7.033, 3.697, 10.571]]}}, "structure_as_vasp_had_left_it": {"cubic_cell_side_angstrom": 14.924, "positions_angstrom": {"Ge": [[6.208, 13.873, 3.8], [5.969, 8.958, 7.298], [12.119, 1.911, 12.549], [9.748, 12.893, 2.728], [7.409, 4.727, 2.22], [0.311, 3.897, 14.133], [9.009, 11.0, 4.406], [8.794, 1.54, 1.17], [6.58, 5.649, 8.884], [2.088, 5.628, 14.418], [0.973, 13.678, 12.441], [7.455, 12.162, 8.613], [9.73, 13.98, 10.809], [13.797, 7.768, 14.002], [7.204, 7.432, 13.99], [2.64, 0.188, 5.115], [13.058, 13.506, 0.114], [0.972, 10.697, 0.053], [13.144, 6.242, 7.348]], "Sb": [[5.008, 10.979, 14.068], [2.153, 5.529, 8.559], [9.085, 10.336, 12.231], [1.434, 11.467, 7.543], [7.211, 7.87, 3.958], [14.535, 8.637, 10.25], [8.626, 4.48, 13.292], [9.657, 3.318, 9.114], [2.214, 1.023, 13.379], [0.079, 3.083, 5.543], [3.908, 10.485, 4.333], [10.922, 4.507, 4.364], [13.942, 12.519, 4.039], [10.833, 13.535, 6.795], [4.297, 2.252, 8.954], [5.89, 8.086, 9.962], [14.308, 6.16, 2.694], [4.031, 13.041, 10.406]], "Te": [[4.378, 4.781, 13.468], [4.873, 4.423, 7.196], [1.496, 2.755, 8.466], [1.426, 14.231, 9.89], [9.773, 4.715, 1.122], [3.252, 10.024, 1.295], [2.56, 11.481, 12.321], [4.22, 14.462, 14.699], [6.542, 10.691, 3.025], [14.042, 9.089, 1.329], [11.34, 14.867, 3.661], [6.169, 2.466, 1.584], [4.52, 7.681, 5.457], [5.837, 6.623, 1.366], [7.843, 5.018, 4.777], [8.585, 1.294, 7.29], [11.73, 0.645, 10.25], [12.057, 3.716, 6.992], [10.198, 11.902, 9.265], [9.934, 8.596, 2.703], [5.778, 1.614, 4.24], [13.166, 5.338, 0.083], [2.582, 2.65, 4.244], [11.383, 11.714, 1.039], [0.974, 1.975, 0.802], [8.469, 8.925, 6.42], [13.494, 12.652, 12.612], [2.908, 4.077, 11.156], [0.159, 14.504, 5.861], [3.457, 13.402, 3.259], [13.455, 3.33, 3.106], [8.589, 7.845, 10.701], [7.426, 14.799, 9.611], [14.583, 2.598, 11.91], [4.445, 14.92, 7.026], [11.691, 7.496, 4.557], [9.301, 1.891, 4.334], [8.001, 9.891, 14.848], [6.543, 11.152, 11.125], [12.821, 9.204, 8.101], [9.671, 13.254, 13.23], [13.895, 11.697, 8.924], [4.786, 8.319, 13.076], [2.174, 5.813, 2.084], [11.616, 11.135, 5.591], [0.553, 5.932, 5.784], [7.647, 13.923, 1.392], [11.225, 4.383, 12.148], [8.162, 13.209, 5.911], [5.003, 11.367, 6.907], [0.461, 13.169, 1.38], [12.014, 8.491, 12.348], [1.337, 7.753, 13.032], [5.332, 14.919, 12.156], [9.023, 5.748, 7.835], [14.344, 5.786, 9.771], [0.613, 10.323, 4.975], [2.209, 9.043, 8.785], [8.143, 1.701, 13.436], [11.888, 0.995, 0.138], [7.036, 3.697, 10.589]]}}, "notes_on_the_results": {"why_null": "Values of youngs_modulus_gpa, bulk_modulus_gpa and shear_modulus_gpa that aren't known to be sound are left out."}, "run_times": ["melt and quench on a learned NEP in LAMMPS, and an anneal on PET-MAD-S 1.6, 6 runs (98 to 102 atoms): 1,112 to 1,625 s each on 4 vCPUs (AMD EPYC).", "r²SCAN+rVV10 relaxation in our DFT code, 5 runs (98 to 102 atoms): 66 to 150 s each on 8 vCPUs (AMD EPYC, Intel Xeon).", "r²SCAN optical spectrum and HSE06 levels in our DFT code, 5 runs (98 to 102 atoms): 130 to 218 s each on 16 vCPUs (AMD EPYC, Intel Xeon)."]}